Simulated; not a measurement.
{"formula": "Y3IrIn", "space_group": "Fmmm", "property": "Bader charges", "method": {"name": "r²SCAN, with Bader's analysis of the density", "program": "our DFT code", "known_error": "In our tests on over 100 crystals, our DFT code's and VASP's mean charges of an element differed by 0.01 e in the median, and by about 0.3 e at most, in perchlorates, where our DFT code's match a calculation with all the electrons."}, "notes": ["Sites are numbered by element in the order of the structure's list, and are given only where an element's atoms differ by 0.05 e or more.", "A Bader charge is not an oxidation state: in a salt it's usually smaller, and in an alloy it also counts how the atoms share the space.", "Our own script averages the atoms' charges, and gives any maximum of the density on a bond between two like atoms of a non-metal or metalloid to those atoms.", "The values leave out spin–orbit coupling."], "caution": "Some of these results are doubtful; see the notes after them.", "values": {"mean_charges_e": null}, "structure": {"cell": {"a": 6.526, "b": 9.626, "c": 16.372}, "sites": [["Y", "8i", 0, 0, 0.2023], ["Y", "16m", 0, 0.192, 0.3907], ["Ir", "8f", 0.25, 0.25, 0.25], ["In", "8g", 0.2082, 0, 0]], "relaxed_in": "r²SCAN", "starting_structure": "a calculated one from the Alexandria database"}, "ground_state": {"method": "r²SCAN", "program": "our DFT code", "energy_above_hull_meV_per_atom": 67, "magnetic_order": "ferromagnetic", "kind_of_order_is_decided_in_this_method": false}, "notes_on_the_results": {"notes": ["A run for this analysis departs from the ground state's: a moment differs by 0.20 μB. So one of the two isn't converged, or they are in different states. For that reason its figures, which follow, don't count as the crystal's values.", "Bader charges, in e, as each element's mean: Y +1.44, Ir −2.66 and In −1.68.", "Where an element's atoms differ, their charges by site are: Y1 +1.55 and Y2 +1.39.", "The atoms' regions have mean volumes, in Å³, of: Y 18.4, Ir 34.7 and In 38.7.", "The remaining notes are on the crystal's structure and ground state.", "The crystal's relaxation began in space group P-1 with 10 atoms in the primitive cell, and ended within 0.03 Å of the higher symmetry of space group Fmmm.", "The magnetic order is undecided, since the lowest states are too close to rank with confidence. DFT often gives a metal weak moments that the real one lacks, so this one's may not be real."]}, "run_times": {"this_property": ["Our DFT code, r²SCAN single point with Bader charges (10 atoms, 384 k-points, spin-polarised): 2.1 min on 16 vCPUs (AMD EPYC)."]}}